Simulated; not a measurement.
{"material": "amorphous Si₆₉H₂₀N₁₁ at 2.355 g/cm³", "family": "covalent amorphous films", "design": {"base": "Si", "second": "N", "second_percent": 11, "third": "H", "third_percent": 20, "fourth": null, "fourth_percent": 0, "packing": 101}, "nominal_atomic_percent": {"H": 20.0, "N": 11.0, "Si": 69.0}, "method": "One cell of this glass, which learned potentials quenched from the melt and DFT then relaxed. One cell's values scatter about the glass's. Springs hindered gas molecules from forming while it was hot, and where there is Si they also hinder any O from bonding to C or H. The density is an input. So fast a quench leaves far more dangling bonds than a real film has, and the composition may really crystallise or unmix. VASP then calculated the cells in r²SCAN+rVV10 at one k-point, without spin. A cell counts as relaxed if no force is over 0.15 eV/Å. A learned potential proposes how the ions follow a strain or a field, and directions in which it slides are pinned. That can leave one cell's modulus a fifth too high. The moduli are Voigt's averages, an upper bound. Neighbours are counted within 0.4 Å of the sum of their covalent radii but not across four-membered rings, and their means are over the atoms other than hydrogen. The mean bond length averages each kind of bond's median, and leaves out bonds to hydrogen. The formation energy is from the elements' crystals and molecules, whose runs had their own cutoff and k-meshes, with no correction. The electrons' responses are plain r²SCAN's. The spectrum is of independent electrons on a finer mesh, with the empty bands raised by HSE06's shift. The index is at 633 nm, from ε∞ in a finite field, with that spectrum's dispersion. A defect's absorption can pull a cell's index below √ε∞.", "check_against_measurements": {"summary": "Against measurements on deposited films, at their measured densities, this method's mean error, and its root-mean-square error in a change, were: Young's modulus 15% high and 31% (9 cases, and 4 with no value); index 31% high and 76% (10 cases, and 7 with no value); dielectric constant κ 4% low and 23% (13 cases, and 1 with no value). Over amorphous materials of all sorts, they were 1% high and 2% for 50 bond lengths, and 1% high and 13% for 53 coordination numbers. The index did no better than predicting no change. No formation energy or thermal conductivity was compared.", "properties": {"Young's modulus": {"bar": "missed, with an error in a change of 31%, against a bar of 22% and 143% for predicting no change", "least_change_taken_as_resolved": "37%"}, "dielectric constant κ": {"bar": "missed, with an error in a change of 23%, against a bar of 15% and 40% for predicting no change", "least_change_taken_as_resolved": "27%"}, "mean bond length": {"bar": "missed, with an error in a change of 2.7% among films, against a bar of 2% and 22% for predicting no change", "least_change_taken_as_resolved": "4%"}, "mean coordination number": {"bar": "missed, with an error in a change of 13% (15% among films), against a bar of 10% and 69% for predicting no change", "least_change_taken_as_resolved": "17%"}}, "failed": {"refractive index": "an error in a change of 76%, against a bar of 3.5% and 18% for predicting no change"}}, "atoms_in_the_cell": {"H": 24, "N": 12, "Si": 80}, "density_g_per_cm3": 2.355, "youngs_modulus_gpa": 122.758, "mean_coordination": 3.87, "mean_bond_length_angstrom": 2.211, "formation_energy_ev_per_atom": 0.007, "pressure_gpa": 4.758, "static_dielectric_constant": 11.512, "refractive_index": 3.696, "bulk_modulus_gpa": 85.101, "shear_modulus_gpa": 48.73, "electronic_dielectric_constant": 9.96, "hse06_gap_between_levels_at_gamma_ev": 1.808, "failures": [], "structure_from_the_learned_potential": {"cubic_cell_side_angstrom": 11.981, "positions_angstrom": {"H": [[0.71, 3.952, 2.459], [2.422, 1.389, 10.243], [6.243, 9.737, 7.333], [0.499, 6.932, 6.703], [7.907, 7.215, 2.554], [2.272, 7.285, 3.65], [3.885, 11.331, 2.404], [1.506, 4.696, 6.186], [4.195, 8.846, 8.894], [10.184, 3.722, 3.584], [5.455, 8.763, 5.828], [7.842, 8.48, 6.165], [4.286, 10.579, 7.768], [2.704, 6.137, 5.618], [11.759, 7.737, 0.758], [1.26, 6.294, 1.828], [0.138, 4.869, 4.273], [11.497, 8.905, 5.602], [9.774, 8.083, 4.514], [9.051, 9.803, 4.664], [9.082, 4.321, 5.482], [0.788, 0.731, 7.215], [2.324, 4.23, 4.446], [7.37, 6.791, 0.242]], "N": [[11.324, 5.438, 4.539], [10.273, 7.932, 3.646], [6.189, 11.176, 9.341], [11.188, 3.751, 6.844], [1.065, 11.372, 11.053], [9.972, 6.295, 6.83], [3.683, 11.07, 10.318], [3.315, 0.834, 0.544], [8.274, 11.976, 11.058], [5.866, 10.55, 0.042], [5.778, 1.259, 11.032], [2.894, 9.801, 0.475]], "Si": [[2.601, 0.197, 11.074], [6.632, 9.047, 0.625], [3.66, 6.732, 1.197], [10.18, 2.877, 8.004], [10.573, 6.285, 3.23], [11.291, 10.558, 8.106], [4.304, 9.914, 11.457], [6.639, 2.551, 10.019], [5.89, 1.192, 2.57], [6.859, 11.182, 3.236], [11.623, 11.73, 10.096], [4.788, 5.21, 2.667], [0.599, 11.833, 2.325], [5.037, 7.701, 11.527], [9.09, 1.146, 6.781], [7.581, 7.753, 9.064], [7.112, 10.0, 8.501], [1.397, 3.297, 1.302], [11.481, 5.118, 11.409], [6.937, 1.582, 6.075], [8.726, 1.676, 10.74], [5.791, 2.767, 7.771], [2.603, 8.767, 1.888], [1.211, 1.339, 5.903], [9.177, 11.197, 3.036], [9.438, 2.505, 3.232], [1.882, 2.698, 8.744], [0.65, 5.893, 9.6], [10.379, 4.91, 5.875], [2.528, 9.129, 6.323], [8.187, 9.895, 5.871], [11.859, 6.361, 1.318], [7.98, 5.42, 0.325], [6.254, 4.504, 11.137], [9.98, 0.702, 4.638], [6.807, 4.841, 3.778], [5.797, 6.381, 9.803], [4.54, 11.498, 8.896], [5.441, 7.701, 4.78], [10.449, 0.245, 1.369], [6.576, 11.707, 10.941], [9.431, 5.447, 10.567], [1.324, 9.759, 11.683], [3.795, 4.041, 4.431], [10.171, 9.164, 2.447], [8.425, 5.806, 2.546], [3.935, 10.093, 3.225], [9.712, 11.075, 11.474], [2.57, 4.66, 9.749], [0.912, 3.475, 6.763], [0.39, 9.571, 1.806], [11.183, 8.538, 9.117], [0.118, 11.852, 4.581], [4.073, 10.658, 5.492], [0.358, 10.037, 6.059], [4.897, 1.597, 0.495], [3.836, 1.548, 7.93], [11.397, 6.784, 7.714], [4.736, 3.883, 0.745], [3.412, 0.841, 5.752], [9.084, 10.986, 7.675], [3.947, 1.806, 3.722], [11.648, 2.031, 9.681], [5.995, 9.064, 2.886], [9.631, 2.343, 0.881], [4.888, 4.649, 6.605], [2.397, 1.32, 1.962], [9.433, 7.743, 10.442], [11.622, 2.918, 11.855], [3.023, 8.108, 8.365], [6.377, 11.326, 5.489], [8.441, 4.241, 8.813], [6.629, 5.952, 5.781], [2.757, 4.809, 0.112], [3.99, 5.924, 8.386], [7.203, 2.579, 3.902], [3.059, 7.385, 4.912], [9.002, 8.998, 0.362], [1.315, 8.096, 9.995], [8.33, 6.188, 7.453]]}}, "structure_relaxed_by_dft": {"cubic_cell_side_angstrom": 11.981, "positions_angstrom": {"H": [[0.607, 3.883, 2.376], [2.482, 1.42, 10.324], [6.273, 9.722, 7.368], [0.557, 6.908, 6.728], [7.885, 7.214, 2.56], [2.271, 7.23, 3.658], [3.909, 11.307, 2.394], [1.587, 4.694, 6.114], [4.208, 8.87, 8.856], [10.182, 3.751, 3.519], [5.417, 8.724, 5.941], [7.833, 8.506, 6.225], [4.282, 10.577, 7.779], [2.714, 6.104, 5.673], [11.807, 7.699, 0.688], [1.267, 6.249, 1.955], [0.239, 5.007, 4.256], [11.489, 8.89, 5.565], [9.654, 8.078, 4.471], [9.126, 9.785, 4.756], [9.121, 4.322, 5.43], [0.708, 0.781, 7.231], [2.298, 4.276, 4.315], [7.4, 6.879, 0.17]], "N": [[11.332, 5.446, 4.473], [10.25, 7.959, 3.654], [6.164, 11.117, 9.398], [11.264, 3.776, 6.784], [1.083, 11.372, 11.056], [10.004, 6.324, 6.766], [3.71, 11.079, 10.374], [3.364, 0.791, 0.601], [8.23, 11.924, 11.041], [5.826, 10.386, 0.1], [6.072, 1.13, 11.416], [2.851, 9.777, 0.496]], "Si": [[2.62, 0.202, 11.127], [6.586, 8.885, 0.663], [3.566, 6.678, 1.198], [10.297, 2.863, 7.937], [10.566, 6.325, 3.2], [11.319, 10.595, 8.064], [4.253, 9.843, 11.484], [7.122, 3.075, 9.534], [5.836, 1.147, 2.71], [6.857, 11.131, 3.222], [11.654, 11.731, 10.063], [4.802, 5.18, 2.601], [0.55, 11.841, 2.294], [4.934, 7.629, 11.528], [9.086, 1.174, 6.772], [7.618, 7.766, 9.078], [7.148, 10.005, 8.532], [1.295, 3.193, 1.236], [11.579, 5.095, 11.454], [6.928, 1.564, 6.027], [7.78, 1.636, 11.231], [5.734, 2.761, 7.652], [2.57, 8.766, 1.93], [1.213, 1.326, 5.906], [9.16, 11.225, 3.049], [9.437, 2.518, 3.213], [1.922, 2.756, 8.704], [0.642, 5.905, 9.601], [10.42, 4.921, 5.822], [2.507, 9.115, 6.294], [8.218, 9.913, 5.912], [11.91, 6.367, 1.341], [7.945, 5.481, 0.287], [6.238, 4.537, 11.076], [9.993, 0.729, 4.636], [6.815, 4.852, 3.753], [5.782, 6.43, 9.779], [4.539, 11.465, 8.929], [5.432, 7.703, 4.842], [10.373, 0.271, 1.361], [6.555, 11.504, 11.03], [9.541, 5.554, 10.675], [1.298, 9.749, 11.681], [3.764, 4.049, 4.364], [10.139, 9.185, 2.45], [8.424, 5.812, 2.51], [3.93, 10.083, 3.233], [9.719, 11.119, 11.436], [2.58, 4.703, 9.74], [0.983, 3.48, 6.685], [0.347, 9.571, 1.793], [11.189, 8.584, 9.065], [0.124, 11.871, 4.559], [4.09, 10.633, 5.497], [0.349, 10.031, 6.014], [4.947, 1.559, 0.65], [3.841, 1.525, 8.002], [11.413, 6.793, 7.702], [4.732, 3.848, 0.675], [3.401, 0.797, 5.831], [9.098, 11.028, 7.71], [3.885, 1.779, 3.808], [11.797, 2.031, 9.612], [5.973, 9.008, 2.924], [9.454, 2.358, 0.857], [4.847, 4.661, 6.545], [2.382, 1.282, 1.989], [9.482, 7.816, 10.448], [11.48, 2.87, 11.772], [3.023, 8.128, 8.349], [6.4, 11.291, 5.476], [8.788, 4.41, 8.805], [6.639, 5.939, 5.774], [2.707, 4.733, 0.101], [3.993, 5.953, 8.348], [7.202, 2.582, 3.898], [3.053, 7.337, 4.925], [8.977, 9.035, 0.359], [1.303, 8.112, 9.977], [8.36, 6.244, 7.41]]}}, "run_times": ["melt and quenches on learned NEPs in LAMMPS, and an anneal on PET-MAD-S 1.6, 6 runs (116 atoms): 5,629 to 7,673 s each on 4 vCPUs (AMD EPYC).", "r²SCAN+rVV10 relaxation in VASP, 6 runs (116 atoms): 468 to 2,262 s each on 16 vCPUs (AMD EPYC, Intel Xeon).", "r²SCAN response to a field in VASP, 4 runs (116 atoms): 1,038 to 3,232 s each on 16 vCPUs (AMD EPYC, Intel Xeon).", "r²SCAN+rVV10 force constants in VASP, 4 runs (116 atoms): 594 to 1,148 s each on 16 vCPUs (AMD EPYC, Intel Xeon).", "r²SCAN+rVV10 elastic constants in VASP, 6 runs (116 atoms): 834 to 2,010 s each on 16 vCPUs (AMD EPYC, Intel Xeon).", "HSE06 levels in VASP, 4 runs (116 atoms): 101 to 311 s each on 16 vCPUs (AMD EPYC, Intel Xeon).", "r²SCAN optical spectrum in VASP, 4 runs (116 atoms): 474 to 820 s each on 16 vCPUs (AMD EPYC, Intel Xeon)."]}